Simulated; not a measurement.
{"formula": "HoCd2", "space_group": "P6/mmm", "property": "surface energy and work function", "of": {"face": "(0 0 0 1)", "terminations": ["Ho, with 2 Cd at 1.72 Å beneath it as cut", "2 Cd, with Ho at 1.72 Å beneath it as cut"]}, "method": {"name": "r²SCAN on a slab", "program": "our DFT code", "known_error": "In our r²SCAN tests, work functions were 0.2 eV too low on average and up to 0.7 (37 faces of 16 crystals), and five elements' mean surface energies within 21% of measurement; compounds' are untested."}, "notes": ["The surface stress is rough: in our test on one face of a metal, it went from 0.8 to 1.9 N/m with the mesh and the thickness.", "The cut breaks 29.0 Ho–Cd (3.31 Å), 9.7 Cd–Cd (3.45 Å) and 4.8 Ho–Ho (3.45 Å) bonds per nm², for the two new faces together.", "The slab's two sides differ, so its energy and stress are their means, and any pair of numbers is in the order of the terminations.", "The slab is bare and stoichiometric. A learned potential (PET-OMat) chose its cut and starting positions, from which r²SCAN relaxed it, with its middle held. A reconstruction may have been missed, and no other thickness was tried.", "The remaining notes are on the crystal's structure and ground state.", "Ho is calculated as trivalent, with its 4f electrons held in the core, so their moment and levels are left out. Its PAW file is pslibrary's, regenerated with an added f projector that was set by agreement with VASP."], "caution": "The crystal's structure or ground state is in some doubt; see the notes after the results.", "structure": {"cell": {"a": 4.887, "c": 3.447}, "sites": [["Ho", "1a", 0, 0, 0], ["Cd", "2d", "1/3", "2/3", 0.5]], "relaxed_in": "r²SCAN", "starting_structure": "a calculated one from the Materials Project", "slab": {"atoms": 15, "thickness_A": 17.2, "surface_cell": {"a": 4.89, "b": 4.89, "gamma": 120.0}}}, "values": {"mean_surface_energy_J_per_m2": 1.09, "work_function_eV": [2.78, 4.19], "mean_tensile_surface_stress_averaged_over_directions_N_per_m": 0.4, "outer_atoms_move_out_from_slab_middle_A": [{"Ho": -0.16}, {"Cd": -0.11}]}, "ground_state": {"method": "r²SCAN", "program": "our DFT code", "energy_above_hull_meV_per_atom": 0, "magnetic_order_without_4f_moments": "none"}, "notes_on_the_results": {"notes": ["Another cut of this face gives 1.07 J/m².", "The remaining notes are on the crystal's structure and ground state.", "Learned potentials relaxed some other structures of this formula and put them higher, and DFT didn't calculate them, so one may still be lower."]}, "run_times": {"this_property": ["The learned potential PET-OMat, first guess at the structure, which DFT may not use (3 atoms): 8 s on 4 vCPUs (Intel Xeon).", "The learned potential PET-OMat, screening and relaxations of candidate slabs, 3 runs (at most 112 atoms): from 20 s (1 face) to 95 s (11 faces) on 16 vCPUs (AMD EPYC), summing to 2.3 min.", "Our DFT code, r²SCAN relaxation in a fixed cell, 4 runs (cell with vacuum): from 15 s (12 atoms, 88 k-points, 4 steps) to 49 s (30 atoms, 40 k-points, 5 steps) on 16 vCPUs (AMD EPYC), summing to 1.8 min.", "Our DFT code, r²SCAN single point, 4 runs: from 13 s (6 atoms, 1,596 k-points) to 46 s (30 atoms, 84 k-points, cell with vacuum) on 16 vCPUs (AMD EPYC), summing to 1.9 min.", "Our DFT code, r²SCAN single point, 4 runs: from 9 s (3 atoms, 2,736 k-points) to 40 s (15 atoms, 144 k-points, cell with vacuum) on 4 vCPUs (AMD EPYC), summing to 1.7 min.", "Together these used 1.7 vCPU-hours.", "These runs were for 4 cuts of its faces together."]}}